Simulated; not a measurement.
{"subject": "Diffusion of one Ta adatom at a B step (with a triangular microfacet) of Re(0001)", "series": ["Adatoms at a B step (with a triangular microfacet) of Re(0001), in which the adatom changes", "Ta adatoms at a B step (with a triangular microfacet) of metals' close-packed faces, in which the substrate's metal changes"], "substrate": "The cell has Re₁₀₈ and one adatom, in 8.25 × 19.58 Å at 90°, and is 25.1 Å high. It was cut from the hcp crystal (a = 2.752 Å in r²SCAN+rVV10, and r²SCAN+rVV10's c/a of 1.618), with close-packed rows along x, and its lowest 54 atoms are held. The slab is the vicinal (1 0 -1 8) face, whose straight steps have no kinks and lie only four or five rows apart. The clean slab was relaxed in each semilocal method, also from one random shake, which found nothing lower by over 0.02 eV. No other reconstruction was tried, whatever the real face does.", "method": {"r²SCAN+rVV10": "Plane-wave PAW in the DFT code, with a cutoff of 450 eV (the middle of a smooth one), 4 × 2 k-points shifted off Γ, Gaussian smearing of 0.15 eV extrapolated to zero, and a dipole correction. Sites and saddles were run without spin, unless a test of each found a lower magnetic state. Each site and saddle is converged to 0.03 eV/Å on DFT's own forces, and each saddle's DFT curvature along its path is negative or nearly zero, unless a doubt says otherwise. Forces had an SCF tolerance of 1e-6 eV an atom, which is looser than the default. Each energy had the default, and the program's search for lower electronic states.", "PBEsol": "Converged in the same way at its own lattice constant (-0.0%), with a cutoff of 420 eV. Its points began at r²SCAN+rVV10's, and it had no search of its own for other sites or paths.", "RPBE": "Converged in the same way at its own lattice constant (+1.2%), with a cutoff of 420 eV. Its points began at r²SCAN+rVV10's, and it had no search of its own for other sites or paths.", "search": "The learned potential PET-MAD-S v1.6.0, corrected to this case's 45 r²SCAN+rVV10 points, proposed the structures. From 17 unlike places it found 9 sites and traced 7 paths between sites, and 3 exchanges with one surface atom, of which DFT followed the lowest if it came within about 0.6 eV of the hops. Every energy here is DFT's, but which sites a saddle joins, and the stability of each point in other directions, rest on that corrected potential.", "left_out": "The energies have no zero-point or thermal part, and no spin–orbit coupling. The cell is neutral, and the surface has no defects but those named."}, "known_errors": ["Against 5 measured barriers along steps, r²SCAN+rVV10's median error is 35% (0.27 eV), and against 10 measured Ehrlich–Schwoebel barriers it is 0.15 eV (120% of their mean size), with 0.68 eV the worst. PBEsol's are 39% and 136%, and RPBE's 30% and 98%. Always guessing the median measured value would err by 18% and 0.05 eV (44%), so both miss our marks. It was noticed afterwards that one measured descent probably counts from a trap at the step's brink. Counted so, r²SCAN+rVV10's median error falls to 0.10 eV (85%), which still misses. Real steps have kinks, at which descent can be easier. On flat faces, mostly of metals, r²SCAN+rVV10's barriers have a median error of 26% against 87 measurements, which misses our mark of 20%.", "Against 26 measured adsorption energies of metal atoms, nearly all on metals, r²SCAN+rVV10's median error is 26% (0.53 eV; always guessing the measured median gives 15%), and it binds too strongly in 21. That misses our mark of 10%.", "A harder search from other starts, begun on another potential, was made for 7 random cases of this sort (1 slower one had not ended, and may do worse). It changed none of 27 barriers by over 0.03 eV, and 1 more had a value in only one of the searches. Rearranged structures are only met by chance, and it met one over 0.1 eV below the usual search's lowest in none of those cases.", "In 4 random cases at steps, one more layer with a finer k-mesh and more vacuum changed barriers by a mean of 0.02 eV (4% of their mean size) and at most 0.05 eV, and adsorption energies by a mean of 0.01 eV (1% or less of their mean size) and at most 0.01 eV. It changed one case's Ehrlich–Schwoebel barriers by more, from +0.09 to -0.06 eV by a hop, and from -0.07 to -0.16 by exchange. Wider terraces weren't tried. "], "meanings": "An adsorption energy is from the clean slab and the free atom, and is negative where the atom binds. The terrace's hop runs along the step, between the first and second rows behind the edge's own. A barrier for descending counts from the lowest site at the brink, or from the terrace's if the brink has none. An Ehrlich–Schwoebel barrier is the descent's saddle less that of the terrace's hop. In an exchange the adatom takes the place of an atom of the edge, and pushes it out to the step's foot. Exchange on the terrace and along the foot isn't covered, though on some (100) faces it is the terrace's easier move.", "energies_eV": {"barrier for hopping on the terrace": {"r²SCAN+rVV10": 0.266, "PBEsol": 0.27, "RPBE": 0.261}, "barrier for hopping along the step's foot": {"r²SCAN+rVV10": 0.372, "PBEsol": 0.338, "RPBE": 0.338}, "barrier for descending by a hop": {"r²SCAN+rVV10": 1.659, "PBEsol": 1.621, "RPBE": 1.491}, "Ehrlich–Schwoebel barrier, by a hop": {"r²SCAN+rVV10": 1.416, "PBEsol": 1.395, "RPBE": 1.258}, "barrier for descending by exchange": {"r²SCAN+rVV10": 0.942, "PBEsol": 0.932, "RPBE": 0.914}, "Ehrlich–Schwoebel barrier, by exchange": {"r²SCAN+rVV10": 0.699, "PBEsol": 0.706, "RPBE": 0.68}, "energy at the step's foot, from the terrace": {"r²SCAN+rVV10": -1.085, "PBEsol": -1.059, "RPBE": -0.882}, "adsorption energy at the step's foot": {"r²SCAN+rVV10": -8.326, "PBEsol": -8.918, "RPBE": -7.407}}, "agreement_between_methods": ["The barrier for hopping along the step's foot spans 0.034 eV among these 3 methods, or 10% of their mean size.", "The adsorption energy at the step's foot spans 1.511 eV among these 3 methods, or 18% of their mean size.", "Of descent by a hop and descent by exchange, descent by exchange is lower in r²SCAN+rVV10, PBEsol and RPBE.", "They agree on the sign of each energy that more than one of them gives."], "rates_per_second": {"about": "At 25, 100, 250 and 400 °C, for crossing one copy of that saddle from the site that its barrier counts from, by transition-state theory with no tunnelling or recrossing. Every method takes r²SCAN+rVV10's prefactors, which treat the adatom alone, on a held slab, as a quantum harmonic oscillator. The prefactors haven't been checked against measurements, and an error of 0.1 eV in a barrier changes a rate 49-fold at 25 °C and 5.6-fold at 400 °C.", "hopping on the terrace": {"prefactor": "1.8e12, 1.8e12, 1.8e12, 1.8e12 (from vibrations of 2.5, 2.5 and 5.8 THz at the site, and 3.5 and 5.7 THz across the saddle)", "r²SCAN+rVV10": "5.9e7, 4.7e8, 5.0e9, 1.9e10", "PBEsol": "5.0e7, 4.1e8, 4.6e9, 1.7e10", "RPBE": "7.1e7, 5.5e8, 5.6e9, 2.0e10", "fastest_over_slowest": "1.4, 1.3, 1.2, 1.2"}, "hopping along the step's foot": {"prefactor": "1.9e12, 1.9e12, 1.9e12, 1.9e12 (from vibrations of 2.4, 3.2 and 4.9 THz at the site, and 4.2 and 4.8 THz across the saddle)", "r²SCAN+rVV10": "9.8e5, 1.8e7, 4.9e8, 3.1e9", "PBEsol": "3.7e6, 5.2e7, 1.1e9, 5.6e9", "RPBE": "3.7e6, 5.2e7, 1.1e9, 5.6e9", "fastest_over_slowest": "3.8, 2.9, 2.1, 1.8"}, "descending by a hop": {"prefactor": "2.4e12, 2.4e12, 2.4e12, 2.4e12 (from vibrations of 2.4, 2.6 and 5.8 THz at the site, and 3.0 and 5.3 THz across the saddle)", "r²SCAN+rVV10": "2.2e-16, 9.3e-11, 2.5e-4, 8.9e-1", "PBEsol": "9.4e-16, 3.0e-10, 5.7e-4, 1.7e0", "RPBE": "1.5e-13, 1.7e-8, 1.0e-2, 1.6e1", "fastest_over_slowest": "6.9e2, 1.9e2, 42, 18"}, "descending by exchange": {"prefactor": "1.8e12, 1.8e12, 1.8e12, 1.8e12 (assumed to be that for hopping on the terrace, so these rates may be tenfold off or more)", "r²SCAN+rVV10": "2.2e-4, 3.5e-1, 1.5e3, 1.6e5", "PBEsol": "3.2e-4, 4.7e-1, 1.9e3, 1.9e5", "RPBE": "6.5e-4, 8.3e-1, 2.9e3, 2.6e5", "fastest_over_slowest": "3, 2.4, 1.9, 1.6"}}, "sites_and_saddles_in_r²SCAN+rVV10": {"terrace site": {"nearest_neighbours_A": "1 Re at 2.48, 2 Re at 2.49", "distance_beyond_the_edge's_row_A": -3.89, "height_over_the_edge's_row_A": 1.98, "most_displaced_atom_of_the_slab": "Re, by 0.11 Å", "adatom's_Bader_charge_e": 0.65, "adatom's_Hirshfeld_moment_muB": 0.0, "change_in_the_work_function_eV": -0.47, "atoms_around_the_adatom_A": "Ta 0.00 0.00 0.00; Re 0.00 2.04 -1.42; Re 1.45 -0.33 -2.00; Re -1.45 -0.33 -2.00; Re 0.00 -2.59 -2.57; Re 2.74 1.99 -1.49; Re -2.74 1.99 -1.49; Re 0.00 0.95 -3.87"}, "saddle on the terrace": {"energy_over_the_terrace_site_eV": 0.266, "nearest_neighbours_A": "1 Re at 2.40, 1 Re at 2.41", "distance_beyond_the_edge's_row_A": -3.48, "height_over_the_edge's_row_A": 1.97, "most_displaced_atom_of_the_slab": "Re, by 0.16 Å", "adatom's_Bader_charge_e": 0.6, "adatom's_Hirshfeld_moment_muB": 0.0, "change_in_the_work_function_eV": -0.47, "adatom's_rough_share_of_the_motion_along_the_path": 0.9, "atoms_around_the_adatom_A": "Ta 0.00 0.00 0.00; Re 0.75 1.69 -1.54; Re -0.78 -0.81 -2.14; Re -2.04 1.54 -1.45; Re 2.02 -0.71 -2.04; Re 0.67 0.54 -3.96; Re 0.66 -3.01 -2.67; Re -0.71 3.86 -1.16; Re 3.43 1.59 -1.58; Re -3.49 -0.67 -2.15"}, "site at the brink": {"energy_over_the_terrace_site_eV": 0.023, "nearest_neighbours_A": "1 Re at 2.43, 2 Re at 2.50", "distance_beyond_the_edge's_row_A": -1.41, "height_over_the_edge's_row_A": 1.97, "most_displaced_atom_of_the_slab": "Re, by 0.12 Å", "adatom's_Bader_charge_e": 0.63, "adatom's_Hirshfeld_moment_muB": 0.0, "change_in_the_work_function_eV": -0.44, "atoms_around_the_adatom_A": "Ta 0.00 0.00 0.00; Re 0.00 1.91 -1.51; Re -1.44 -0.47 -2.00; Re 1.44 -0.47 -2.00; Re -2.74 1.81 -1.60; Re 2.74 1.81 -1.60; Re 0.00 -2.70 -2.60; Re 0.00 0.86 -3.85"}, "saddle of the descent by a hop": {"energy_over_the_terrace_site_eV": 1.683, "nearest_neighbours_A": "2 Re at 2.38", "distance_beyond_the_edge's_row_A": 0.84, "height_over_the_edge's_row_A": 1.72, "most_displaced_atom_of_the_slab": "Re, by 0.14 Å", "adatom's_Bader_charge_e": 0.52, "adatom's_Hirshfeld_moment_muB": 0.0, "change_in_the_work_function_eV": -0.43, "adatom's_rough_share_of_the_motion_along_the_path": 0.91, "atoms_around_the_adatom_A": "Ta 0.00 0.00 0.00; Re 1.50 -0.43 -1.80; Re -1.50 -0.43 -1.80; Re 0.00 -2.64 -2.29; Re 0.00 0.98 -3.55; Re 2.73 -2.72 -2.34; Re -2.73 -2.72 -2.34; Re 4.13 -0.41 -1.85"}, "saddle of the descent by exchange": {"energy_over_the_terrace_site_eV": 0.966, "nearest_neighbours_A": "1 Re at 2.43, 1 Re at 2.47, 1 Re at 2.67, 1 Re at 2.83", "distance_beyond_the_edge's_row_A": -0.75, "height_over_the_edge's_row_A": 1.51, "most_displaced_atom_of_the_slab": "Re, by 0.99 Å, with its neighbours 1 Ta at 2.43, 1 Re at 2.46, 1 Re at 2.49 Å", "adatom's_Bader_charge_e": 0.62, "adatom's_Hirshfeld_moment_muB": 0.0, "change_in_the_work_function_eV": -0.39, "adatom's_rough_share_of_the_motion_along_the_path": 0.27, "atoms_around_the_adatom_A": "Ta 0.00 0.00 0.00; Re -0.55 2.04 -1.20; Re 1.08 -1.37 -1.75; Re -1.71 -1.12 -1.72; Re 2.32 1.03 -1.25; Re -0.39 0.17 -3.56; Re -3.22 1.09 -1.30; Re 1.01 2.48 -3.10; Re -0.43 -3.47 -2.32"}, "site at the step's foot": {"energy_over_the_terrace_site_eV": -1.085, "nearest_neighbours_A": "1 Re at 2.50, 2 Re at 2.67, 2 Re at 2.70", "distance_beyond_the_edge's_row_A": 2.29, "height_over_the_edge's_row_A": -0.13, "most_displaced_atom_of_the_slab": "Re, by 0.23 Å", "adatom's_Bader_charge_e": 0.75, "adatom's_Hirshfeld_moment_muB": 0.0, "change_in_the_work_function_eV": -0.14, "atoms_around_the_adatom_A": "Ta 0.00 0.00 0.00; Re 0.00 -0.90 -2.33; Re 1.41 1.49 -1.70; Re -1.42 1.49 -1.70; Re 1.43 -2.27 -0.32; Re -1.43 -2.27 -0.32; Re -2.72 -0.86 -2.00; Re 2.72 -0.86 -2.00; Re 0.00 3.77 -1.24; Re 0.00 1.16 -3.96"}, "saddle along the step's foot": {"energy_over_the_terrace_site_eV": -0.713, "nearest_neighbours_A": "1 Re at 2.40, 1 Re at 2.49, 1 Re at 2.58, 1 Re at 2.84", "distance_beyond_the_edge's_row_A": 2.2, "height_over_the_edge's_row_A": -0.05, "most_displaced_atom_of_the_slab": "Re, by 0.23 Å", "adatom's_Bader_charge_e": 0.7, "adatom's_Hirshfeld_moment_muB": 0.0, "change_in_the_work_function_eV": -0.18, "adatom's_rough_share_of_the_motion_along_the_path": 0.83, "atoms_around_the_adatom_A": "Ta 0.00 0.00 0.00; Re 0.41 -2.34 -0.35; Re 0.37 1.70 -1.78; Re -1.03 -0.77 -2.24; Re 1.74 -0.74 -2.12; Re -2.41 -2.08 -0.45; Re -2.40 1.59 -1.79; Re 3.14 -2.18 -0.42; Re 3.12 1.59 -1.84; Re 0.38 -3.08 -2.79"}}, "clean_surface": {"work_function_eV": {"r²SCAN+rVV10": 4.77, "PBEsol": 4.76, "RPBE": 4.51}}, "free_atom": {"moment_muB": {"r²SCAN+rVV10": 3.0, "PBEsol": 3.0, "RPBE": 3.0}}, "run_times": ["r²SCAN+rVV10 relaxation of a bulk metal in the DFT code (2 atoms): 15 s on 8 vCPUs (AMD EPYC).", "r²SCAN+rVV10 relaxation of a clean slab (108 atoms): 2,513 s on 16 vCPUs (AMD EPYC 9755).", "search for sites and paths on the learned potential PET-MAD-S v1.6.0 (109 atoms): 490 s on 8 vCPUs (Intel Xeon).", "r²SCAN+rVV10 single points that steer the search in the DFT code, 5 runs (109 atoms): 19 to 34 s each on one H100.", "search for sites and paths on the learned potential PET-MAD-S v1.6.0, corrected to the DFT points so far, 3 runs (109 atoms): 541 to 572 s each on 8 vCPUs (AMD EPYC).", "r²SCAN+rVV10 points that settle a minimum, and its search for lower states, in the DFT code, 4 runs (109 atoms): 68 to 91 s each on one H100.", "r²SCAN+rVV10 points that settle a saddle, and its search for lower states, in the DFT code, 4 runs (109 atoms): 78 to 89 s each on one H100.", "r²SCAN+rVV10 single point of a clean slab, with the search for lower states, in the DFT code (108 atoms): 2,092 s on 16 vCPUs (AMD EPYC 9755).", "r²SCAN+rVV10 states of a free atom in the DFT code (1 atoms): 49 s on 8 vCPUs (AMD EPYC).", "r²SCAN+rVV10 single points for the adatom's vibrations in the DFT code, 6 runs (109 atoms): 30 to 35 s each on one H100.", "PBEsol relaxation of a bulk metal in the DFT code (2 atoms): 9 s on 8 vCPUs (AMD EPYC).", "PBEsol relaxation of a clean slab, 2 runs (108 atoms): 116 to 790 s each on 16 vCPUs (AMD EPYC, AMD EPYC 9755).", "PBEsol single point of a clean slab, with the search for lower states, in the DFT code (108 atoms): 512 s on 16 vCPUs (AMD EPYC).", "PBEsol states of a free atom in the DFT code (1 atoms): 16 s on 8 vCPUs (AMD EPYC).", "PBEsol points that settle a minimum, and its search for lower states, in the DFT code, 3 runs (109 atoms): 36 to 55 s each on one H100.", "PBEsol points that settle a saddle, and its search for lower states, in the DFT code, 4 runs (109 atoms): 47 to 86 s each on one H100.", "RPBE relaxation of a bulk metal in the DFT code (2 atoms): 8 s on 8 vCPUs (AMD EPYC).", "RPBE relaxation of a clean slab, 2 runs (108 atoms): 121 to 845 s each on 16 vCPUs (AMD EPYC, AMD EPYC 9755).", "RPBE single point of a clean slab, with the search for lower states, in the DFT code (108 atoms): 647 s on 16 vCPUs (AMD EPYC).", "RPBE states of a free atom in the DFT code (1 atoms): 17 s on 8 vCPUs (AMD EPYC).", "RPBE points that settle a minimum, and its search for lower states, in the DFT code, 3 runs (109 atoms): 43 to 54 s each on one H100.", "RPBE points that settle a saddle, and its search for lower states, in the DFT code, 4 runs (109 atoms): 49 to 77 s each on one H100."]}